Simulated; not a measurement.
{"formula": "CaMg2Zn", "space_group": "Cmcm", "property": "relaxed structure and formation energy", "method": {"name": "r²SCAN", "program": "dft", "known_error": "On alloys and other crystals with few anions or none in our tests, it missed measured formation enthalpies by 0.05 eV per atom and volumes by 1.5% on average. Its competing phases and elements may have used any of our builds. Put on one zero, their energies agreed within 0.13 meV per atom in nine of ten, but about one magnetic run in fifty ended in another state."}, "notes": ["A learned potential took the relaxation's first steps, and DFT finished it. No distortion of lower symmetry was looked for, except any that an order of spins or orbitals brings, so the crystal may be unstable against one.", "The hull is built from a list of measured and predicted phases of these elements, in the same method. Most of those were relaxed by a learned potential and then loosely by DFT, which in a few left the potential's cell as it was.", "The states at the Fermi level are averaged over about 0.1 eV.", "The formation energy is relative to fcc Ca, hcp Mg and hcp Zn.", "Our list of phases has no other structure of this formula, so none was compared."], "values": {"formation_energy_eV_per_atom": -0.177, "energy_above_hull_meV_per_atom": 0, "cohesive_energy_eV_per_atom": 1.92, "band_gap_eV": 0.0, "states_at_fermi_level_per_eV_per_atom": 0.51, "unenhanced_sommerfeld_coefficient_mJ_per_K2_per_mol_of_atoms": 1.21, "density_g_per_cm3": 2.65, "volume_Å3_per_atom": 24.17, "magnetic_order": "none", "dimensions_of_bonding": 3, "is_polar": false, "nearest_neighbours_Å": {"Mg–Zn": 2.81, "Ca–Zn": 3.14}, "neighbours": {"Ca": "3 Zn (2 at 3.14 and 1 at 3.18 Å) and 10 Mg (4 at 3.46, 4 at 3.50 and 2 at 3.61 Å)", "Mg": "3 Zn (2 at 2.81 and 1 at 2.84 Å), 4 Mg (2 at 3.18, 1 at 3.23 and 1 at 3.43 Å) and 5 Ca (2 at 3.46, 2 at 3.50 and 1 at 3.61 Å)", "Zn": "6 Mg (4 at 2.81 and 2 at 2.84 Å) and 3 Ca (2 at 3.14 and 1 at 3.18 Å)"}, "lowest_mixture_of_other_formulas": [{"formula": "CaMg2", "space_group": "P6_3/mmc", "share_of_atoms": 0.6, "formation_energy_eV_per_atom": -0.131, "structure_is_from": "the Materials Project"}, {"formula": "CaMgZn5", "space_group": "Pnma", "share_of_atoms": 0.35, "formation_energy_eV_per_atom": -0.263, "structure_is_from": "Alexandria"}, {"formula": "Mg", "share_of_atoms": 0.05}], "energy_above_that_mixture_meV_per_atom": -6}, "structure": {"cell": {"a": 4.239, "b": 10.995, "c": 8.296}, "sites": [["Ca", "4c", 0, 0.0558, 0.25], ["Mg", "8f", 0, 0.3495, 0.0556], ["Zn", "4c", 0, 0.767, 0.25]], "relaxed_in": "r²SCAN", "before_relaxation": {"source": "a calculated one from the Open Quantum Materials Database", "space_group": "Cmcm", "cell": {"a": 4.342, "b": 10.867, "c": 8.244}, "sites": [["Ca", "4c", 0, 0.0572, 0.25], ["Mg", "8f", 0, 0.3516, 0.0557], ["Zn", "4c", 0, 0.7675, 0.25]]}}, "notes_on_the_results": {"notes": ["The relaxed crystal is itself among the listed phases, one from OQMD.", "No moments survive from a start with parallel spins."]}, "run_times": {"relaxation_and_ground_state": ["The learned potential PET-MAD, first guess at the structure, which DFT may not use (8 atoms): 14 s on 4 vCPUs (AMD EPYC).", "r²SCAN single point, 4 runs (8 atoms): from 9 s (240 k-points, light settings) to 19 s (480 k-points) on 4 vCPUs (AMD EPYC), summing to 58 s.", "r²SCAN relaxation, 2 runs (8 atoms): 6 s (240 k-points, 4 steps) and 10 s (480 k-points, 5 steps) on 16 vCPUs (AMD EPYC).", "r²SCAN single point with band energies (8 atoms, 240 k-points, bands at 193 k-points): 10 s on 16 vCPUs (AMD EPYC).", "Together these used 12 vCPU-minutes."]}}